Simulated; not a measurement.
{"formula": "Ga4SnSe7", "space_group": "Pc", "property": "relaxed structure and ground state", "method": {"name": "r²SCAN", "program": "dft", "spin_orbit_shift_from": {"band gap": "r²SCAN+SOC", "formation energy": "r²SCAN+SOC"}, "in_general": "The crystal is relaxed with density functional theory in a plane-wave PAW code, using r²SCAN, a meta-GGA functional, with spin. DFT starts from a learned potential's guess (PET-MAD or PET-OMat) where that lies near the starting structure, and from the starting structure too where the guess goes far. A few collinear magnetic orders are tried wherever a moment survives, and the relaxation keeps the starting symmetry unless such an order lowers it. All this is at 0 K, for perfectly ordered crystals, without zero-point energy, spin–orbit coupling, a Hubbard U or long-range dispersion forces."}, "values": {"volume_Å3_per_atom": 27.14, "density_g_per_cm3": 4.85, "formation_energy_eV_per_atom": -0.677, "cohesive_energy_eV_per_atom": 3.37, "band_gap_eV": 2.08, "least_direct_gap_eV": 2.17, "formation_energy_with_spin_orbit_eV_per_atom": -0.674, "band_gap_with_spin_orbit_eV": 2.05, "magnetic_order": "none"}, "structure": {"cell": {"a": 7.648, "b": 6.748, "c": 13.162, "beta": 106.48}, "sites": [["Ga", "2a", 0, 0.0596, 0], ["Ga", "2a", 0.2472, 0.4255, 0.5062], ["Ga", "2a", 0.3689, 0.2458, 0.2411], ["Ga", "2a", 0.5014, 0.071, 0.0022], ["Sn", "2a", 0.8457, 0.3574, 0.1941], ["Se", "2a", 0.0905, 0.0553, 0.1923], ["Se", "2a", 0.2119, 0.2431, 0.9245], ["Se", "2a", 0.367, 0.4184, 0.6922], ["Se", "2a", 0.4815, 0.2669, 0.4364], ["Se", "2a", 0.6034, 0.0511, 0.1945], ["Se", "2a", 0.7298, 0.2623, 0.9551], ["Se", "2a", 0.9555, 0.273, 0.434]], "relaxed_in": "r²SCAN", "starting_structure": "a measured one from the Crystallography Open Database", "before_relaxation": {"space_group": "Pc", "cell": {"a": 7.577, "b": 6.666, "c": 13.023, "beta": 106.68}, "sites": [["Ga", "2a", 0, 0.0616, 0], ["Ga", "2a", 0.2491, 0.4235, 0.5075], ["Ga", "2a", 0.3723, 0.2482, 0.2421], ["Ga", "2a", 0.5039, 0.0732, 0.0023], ["Sn", "2a", 0.8464, 0.3718, 0.1912], ["Se", "2a", 0.09, 0.0601, 0.1941], ["Se", "2a", 0.2121, 0.2449, 0.9241], ["Se", "2a", 0.3688, 0.412, 0.6948], ["Se", "2a", 0.4854, 0.2689, 0.439], ["Se", "2a", 0.6092, 0.056, 0.1958], ["Se", "2a", 0.7288, 0.2666, 0.9505], ["Se", "2a", 0.9546, 0.2755, 0.4351]]}}, "measured": ["Measured at an unlisted temperature: a = 7.577 Å, b = 6.666 Å, c = 13.023 Å and β = 106.68° (Luo et al., Chemistry of Materials, 2014; COD 4001921). The relaxed volume is 3.4% larger. In the measured cell, the relaxed fractional coordinates put every atom within 0.11 Å of its measured place."], "notes_on_the_results": {"notes": ["Relaxed Ga₄SnSe₇: space group Pc, 24 atoms in the primitive cell, 27.14 Å³ per atom, 4.85 g/cm³", "Neighbours: Ga1, Ga2, Ga3 and Ga4 have 4 Se at 2.35 to 2.48 Å [GaSe₄ tetrahedron, angles 102 to 120°]. Sn has 4 Se (1 at 2.77, 1 at 2.78 and 2 at 3.08 Å) [SnSe₄, all to one side, with angles of 81, 83, 85 and 157°]. Se1, Se5, Se6 and Se7 have 2 Ga at 2.39 to 2.44 Å (101 to 106° apart) and 1 Sn at 2.77 to 3.08 Å. Se2 and Se4 have 3 Ga at 2.43 to 2.48 Å. Se3 has 2 Ga at 2.35 and 2.36 Å (104° apart). The shortest Ga–Sn distance is 3.64 Å and Ga–Ga 3.70 Å.", "Formation energy: −0.677 eV per atom, from α-Ga (space group Cmce), grey Sn (space group Fd-3m) and trigonal Se (space group P3_121).", "Magnetism: no moments survive from a start with parallel spins.", "Band gap (r²SCAN): 2.08 eV, indirect, from a point near k = (0.39, 0, −0.19) to Γ. The least direct gap is 2.17 eV, at Γ. Here k is in the reciprocal axes of the conventional cell.", "Band gap in r²SCAN, with spin–orbit coupling: 2.05 eV, against 2.08 eV without it. With it the least direct gap is 2.10 eV.", "In r²SCAN the coupling raises the formation energy by 0.003 eV per atom, to −0.674."]}, "run_times": {"this_calculation": ["The learned potential PET-MAD, first guess at the structure, which DFT may not use (24 atoms): 11 s on 4 vCPUs (AMD EPYC).", "r²SCAN single point, 2 runs (24 atoms): 22 s (18 k-points, spin-polarised) and 27 s (72 k-points) on 16 vCPUs (AMD EPYC).", "r²SCAN single point (24 atoms, 12 k-points): 17 s on 4 vCPUs (AMD EPYC).", "r²SCAN relaxation (24 atoms, 18 k-points, 9 steps): 28 s on 16 vCPUs (AMD EPYC).", "r²SCAN single point with band energies, 3 runs (24 atoms, 18 k-points): from 20 s (bands at 21 k-points) to 50 s (bands at 68 k-points) on 16 vCPUs, summing to 96 s.", "r²SCAN+SOC single point with band energies (24 atoms, 12 k-points, bands at 10 k-points): 38 s on 16 vCPUs (AMD EPYC).", "Together these used 58 vCPU-minutes."]}}